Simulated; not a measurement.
{"formula": "Ba3Y2WO9", "space_group": "P-3m1", "property": "electric field gradients and quadrupole couplings", "method": {"name": "r²SCAN", "program": "dft", "known_error": "In our tests on 74 crystals, 83 quadrupole couplings of various elements lay typically 10% from the measured ones, and within 25% four times in five, though small ones can be far off."}, "notes": ["The gradients are for atoms at rest. Vzz is the tensor's principal value of largest size. A coupling is the size of eQVzz/h, for the isotope's tabulated quadrupole moment Q (Stone, IAEA, INDC(NDS)-0833, 2021). A site's number counts its element's sites in the structure's order.", "Spin–orbit coupling is left out, which can move the gradients at and beside W. In our tests it moved some heavy elements' by next to nothing, and Bi's in Bi₂Se₃ by over half.", "We haven't compared a gradient at W with measurement, so the known error doesn't cover it.", "The remaining notes are on the crystal's structure and ground state.", "The gap in r²SCAN is typically 20 to 30% too narrow, by our tests."], "values": {"sites": {"Ba1": {"Vzz_1e21_V_per_m2": 3.18, "asymmetry": 0.0, "isotope": "137Ba", "quadrupole_coupling_size_MHz": 18.1, "highest_NQR_line_MHz": 9.07}, "Ba2": {"Vzz_1e21_V_per_m2": -2.38, "asymmetry": 0.0, "isotope": "137Ba", "quadrupole_coupling_size_MHz": 13.6, "highest_NQR_line_MHz": 6.8}, "Y": {"Vzz_1e21_V_per_m2": -0.25, "asymmetry": 0.0}, "W": {"Vzz_1e21_V_per_m2": 2.78, "asymmetry": 0.0}, "O1": {"Vzz_1e21_V_per_m2": -3.7, "asymmetry": 0.04, "Vzz_axis": "towards a neighbouring Y", "isotope": "17O", "quadrupole_coupling_size_MHz": 2.29, "highest_NQR_line_MHz": 0.688}, "O2": {"Vzz_1e21_V_per_m2": 0.37, "asymmetry": 0.79, "Vzz_axis": "at 44° to its shortest bond (to W)", "isotope": "17O", "quadrupole_coupling_size_MHz": 0.23, "highest_NQR_line_MHz": 0.063}}}, "structure": {"cell": {"a": 6.041, "c": 7.373}, "sites": [["Ba", "1a", 0, 0, 0], ["Ba", "2d", "1/3", "2/3", 0.3137], ["Y", "2d", "1/3", "2/3", 0.8285], ["W", "1b", 0, 0, 0.5], ["O", "3e", 0.5, 0, 0], ["O", "6i", 0.1511, 0.8489, 0.6496]], "relaxed_in": "r²SCAN", "starting_structure": "a guess, made by putting other elements into another crystal's structure, and relaxing or resizing it with learned potentials"}, "ground_state": {"method": "r²SCAN", "program": "dft", "energy_above_hull_meV_per_atom": 0, "magnetic_order": "none"}, "notes_on_the_results": {"notes": ["By Löwdin's projections, O1's p orbital along the axis of Vzz holds 1.69 electrons, and the two across it 1.66 each on average; O2's p orbital along the axis of Vzz holds 1.65 electrons, and the two across it 1.66 each on average. These counts move charge from anions to cations, so they compare only between sites with like neighbours, and to about 0.03 electron. In our tests an imbalance of under 0.2 electron followed the gradient poorly."]}, "run_times": {"this_property": ["r²SCAN single point with electric field gradients (15 atoms, 144 k-points): 12 s on 4 vCPUs (AMD EPYC).", "r²SCAN single point (15 atoms, 144 k-points): 11 s on 4 vCPUs (AMD EPYC).", "Together these used 92 vCPU-seconds."]}}